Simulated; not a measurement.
{"material": "KNbO₃/SrZr₀.₅Hf₀.₅O₃ on NdScO₃(001)", "family": "junctions of perovskite oxides", "design": {"substrate": "NdScO3", "face": "001", "first": "KNbO3", "second": "SrZr0.5Hf0.5O3"}, "junction": "KNbO₃/SrZr₀.₅Hf₀.₅O₃ on NdScO₃(001)", "structure": "perovskite", "substrate": "NdScO₃", "face": "(001)", "method": {"program": "dft", "version": "0.2.0 for most permittivities and relaxations of superlattices", "settings": "PAW at 520 eV. Each layer is relaxed in r²SCAN as a strained bulk crystal. Its band edges are those of a dielectric-dependent hybrid, which is PBE0 with its share of exact exchange set once to the inverse of the layer's electronic permittivity in r²SCAN. r²SCAN adds the shifts from a finer k-mesh and from spin–orbit coupling. The potentials at the atoms of an r²SCAN superlattice line up the two layers, whose middles are held while the interfaces relax, and the barriers are the mean of its two interfaces'."}, "check_against_measurements": {"summary": "The barrier for holes was compared with five measured junctions (Schafranek et al., 2011; Treske et al., 2015; Baniecki et al., 2017; Kim et al., 2019; Hoffmann et al., 2026), which are too few for a verdict. Two of the five are photoemission values that their authors think 0.3 and 0.4 eV too small, and two more junctions were left out since laboratories disagree. Its mean error was 0.58 eV in a value, more than the measured values' mean size of 0.34 eV, and 0.43 eV in a change between two junctions, which beats predicting no change (0.73 eV) only through one of the five. Two barriers calculated as 1.1 eV were measured as 0.16 and 0.30 eV, and one calculated as −0.54 eV as 0.15 eV. HSE06, which hadn't been chosen beforehand, did better on the same five, with 0.37 eV in a value and 0.16 eV in a change. The barrier for electrons did worse than predicting no change, with a mean error of 1.2 eV on six junctions, whose values were derived from valence offsets and gaps, or from tunnelling fits that their authors call underestimates (Kim et al., 2017 and 2019; Cho et al., 2021). Alloys and the gaps are unchecked.", "properties": {"barrier for holes": {"bar": "missed, with too few cases, an error in a change of 0.43 eV, against a bar of 0.35 and 0.73 for predicting no change, and an error in a value of 0.58 eV, against a bar of 0.17", "least_change_taken_as_resolved": "0.75 eV"}}, "failed": {"barrier for electrons": "an error in a change of 0.83 eV, against a bar of 0.13 and 0.27 for predicting no change"}}, "warnings": "An alloy is one small ordered cell, the interfaces are undoped, and the atoms don't vibrate. Whether a layer could be grown, or would relax its strain, separate or take another structure, is untested. Each bulk layer keeps a centre of inversion, so a ferroelectric is calculated unpolarised. The superlattice's free planes can polarise. In five junctions with a titanate, barring their moves in the plane changed the r²SCAN line-up by up to 0.05 eV. Relaxed in the DFT code's r²SCAN, eleven alloys' lattice constants lay from 0.1% below to 0.8% above the interpolated ones, so an alloy's strains can be out by that much. Two B cations in equal amounts are in rock-salt order, whose gap may be far from a random alloy's. The layers share an AO plane at one interface and a BO₂ plane at the other, and the barriers are the mean of the two. Those planes leave no charge even where the cations' valences differ, so any electron gas is left out.", "definitions": "The barrier for electrons is the second layer's conduction edge less the first's, and that for holes is the first's valence edge less the second's. Of the four methods, the last is the result, and the only one that the check against measurements speaks of. The substrate only sets the lattice in the plane. Strain is positive under tension, against a lattice that in an alloy is interpolated linearly between calculated ones.", "barriers_from_the_first_layer_into_the_second_eV": {"r²SCAN": {"electrons": 2.39, "holes": 0.117}, "HSE06": {"electrons": 2.515, "holes": 0.187}, "dielectric-dependent hybrid": {"electrons": 2.683, "holes": 0.564}, "that hybrid with spin–orbit coupling": {"electrons": 2.693, "holes": 0.54}}, "calculated_alignment": "straddling (type I)", "layers": [{"material": "KNbO₃", "is_an_ordered_model_of_an_alloy": false, "strains_along_the_cell_vectors_in_the_plane_percent": [0.55, 0.55], "principal_strains_in_the_plane_percent": [0.55, 0.55], "strain_along_the_growth_percent": -0.2, "mean_bonds_A": {"Nb–O": 2.004}, "mean_B_O_B_angles_degrees": {"in the plane": 180.0, "across the plane": 180.0}, "electronic_permittivity_r2scan": 5.76, "share_of_exact_exchange": 0.174, "orbitals_of_the_edges_r2scan": {"valence": {"O 2p": 1.0}, "conduction": {"Nb 4d": 1.0}}, "gap_eV": {"r²SCAN": 1.913, "HSE06": 2.79, "dielectric-dependent hybrid": 2.897, "that hybrid with spin–orbit coupling": 2.856}, "structure_before_relaxing_A": {"symbols": ["O", "O", "O", "O", "O", "O", "O", "O", "O", "O", "O", "O", "Nb", "Nb", "Nb", "Nb", "K", "K", "K", "K"], "cell": [[5.683, 0.0, 0.0], [0.0, 5.683, 0.0], [0.0, 0.0, 7.965814]], "positions": [[1.278675, 1.562825, -0.199174], [4.120175, 1.278675, 0.199174], [1.562825, 4.404325, -0.199174], [4.404325, 4.120175, 0.199174], [0.28411, 0.0, 1.991454], [2.55739, 2.8415, 1.991454], [1.278675, 1.562825, 4.182081], [4.120175, 1.278675, 3.783733], [1.562825, 4.404325, 4.182081], [4.404325, 4.120175, 3.783733], [-0.28411, 0.0, 5.974361], [3.12561, 2.8415, 5.974361], [0.0, 0.0, 0.0], [2.8415, 2.8415, 0.0], [0.0, 0.0, 3.982907], [2.8415, 2.8415, 3.982907], [2.8415, 0.0, 1.991454], [0.0, 2.8415, 1.991454], [2.8415, 0.0, 5.974361], [0.0, 2.8415, 5.974361]]}, "structure_after_relaxing_A": {"symbols": ["O", "O", "O", "O", "O", "O", "O", "O", "O", "O", "O", "O", "Nb", "Nb", "Nb", "Nb", "K", "K", "K", "K"], "cell": [[5.683, 0.0, 0.0], [0.0, 5.683, 0.0], [0.0, 0.0, 7.975807]], "positions": [[1.420755, 1.420757, 7.975786], [4.262255, 1.420743, 2.1e-05], [1.420745, 4.262257, 7.975786], [4.262245, 4.262243, 2.1e-05], [2.2e-05, 1.5e-05, 1.993952], [2.841478, 2.841515, 1.993952], [1.420755, 1.420757, 3.987924], [4.262255, 1.420743, 3.987883], [1.420745, 4.262257, 3.987924], [4.262245, 4.262243, 3.987883], [5.682978, -1.5e-05, 5.981855], [2.841522, 2.841485, 5.981855], [-0.0, -0.0, 0.0], [2.8415, 2.8415, 0.0], [-0.0, -0.0, 3.987904], [2.8415, 2.8415, 3.987904], [2.841485, -1e-06, 1.993952], [1.5e-05, 2.841499, 1.993952], [2.841515, 1e-06, 5.981855], [-1.5e-05, 2.841501, 5.981855]]}}, {"material": "SrZr₀.₅Hf₀.₅O₃", "is_an_ordered_model_of_an_alloy": true, "strains_along_the_cell_vectors_in_the_plane_percent": [-1.95, -1.95], "principal_strains_in_the_plane_percent": [-1.95, -1.95], "strain_along_the_growth_percent": 1.39, "mean_bonds_A": {"Zr–O": 2.085, "Hf–O": 2.07}, "mean_B_O_B_angles_degrees": {"in the plane": 154.0, "across the plane": 160.1}, "electronic_permittivity_r2scan": 4.18, "share_of_exact_exchange": 0.24, "orbitals_of_the_edges_r2scan": {"valence": {"O 2p": 0.98, "Zr 4p": 0.006, "Hf 4f": 0.005}, "conduction": {"O 2p": 0.027, "Zr 4d": 0.57, "Hf 5d": 0.402}}, "gap_eV": {"r²SCAN": 4.42, "HSE06": 5.491, "dielectric-dependent hybrid": 6.143, "that hybrid with spin–orbit coupling": 6.088}, "structure_before_relaxing_A": {"symbols": ["O", "O", "O", "O", "O", "O", "O", "O", "O", "O", "O", "O", "Zr", "Hf", "Hf", "Zr", "Sr", "Sr", "Sr", "Sr"], "cell": [[5.683, 0.0, 0.0], [0.0, 5.683, 0.0], [0.0, 0.0, 8.294407]], "positions": [[1.278675, 1.562825, -0.207355], [4.120175, 1.278675, 0.207355], [1.562825, 4.404325, -0.207355], [4.404325, 4.120175, 0.207355], [0.284158, 0.0, 2.073602], [2.557342, 2.8415, 2.073602], [1.278675, 1.562825, 4.354558], [4.120175, 1.278675, 3.939849], [1.562825, 4.404325, 4.354558], [4.404325, 4.120175, 3.939849], [-0.284158, 0.0, 6.220806], [3.125658, 2.8415, 6.220806], [0.0, 0.0, 0.0], [2.8415, 2.8415, 0.0], [0.0, 0.0, 4.147204], [2.8415, 2.8415, 4.147204], [2.8415, 0.0, 2.073602], [0.0, 2.8415, 2.073602], [2.8415, 0.0, 6.220806], [0.0, 2.8415, 6.220806]]}, "structure_after_relaxing_A": {"symbols": ["O", "O", "O", "O", "O", "O", "O", "O", "O", "O", "O", "O", "Zr", "Hf", "Hf", "Zr", "Sr", "Sr", "Sr", "Sr"], "cell": [[5.683, 0.0, 0.0], [0.0, 5.683, 0.0], [-0.001833, 0.0, 8.311275]], "positions": [[1.159347, 1.689997, 8.03716], [3.992043, 1.159908, 0.273832], [1.689124, 4.523092, 8.037443], [4.52182, 3.993003, 0.274115], [0.353672, 0.083064, 2.087416], [2.486911, 2.924564, 2.068221], [1.149627, 1.681592, 4.429469], [4.001763, 1.151503, 3.881523], [1.679404, 4.531497, 4.429752], [4.53154, 4.001408, 3.881806], [5.327495, -0.083064, 6.223859], [3.194256, 2.758436, 6.243054], [-0.0, 0.0, 0.0], [2.8415, 2.8415, 0.0], [-0.000917, 0.0, 4.155637], [2.840583, 2.8415, 4.155637], [2.862605, -0.157531, 2.077343], [-0.022022, 2.683969, 2.078294], [2.818562, 0.157531, 6.233932], [0.020188, 2.999031, 6.23298]]}}], "superlattice": {"thicknesses_A": {"KNbO₃": 21.9, "SrZr₀.₅Hf₀.₅O₃": 27.0}, "atoms_held": [1, 3, 6, 8, 11, 14, 17, 20, 23, 26, 29, 31, 34, 36, 39, 42, 45, 48, 51, 53, 56, 59, 63, 66, 70, 73, 76, 79, 82, 85, 89, 92, 95, 98, 102, 105, 108, 111, 115, 118], "structure_before_relaxing_A": {"symbols": ["O", "O", "O", "O", "O", "O", "O", "O", "O", "O", "O", "O", "O", "O", "O", "O", "O", "O", "O", "O", "O", "O", "O", "O", "O", "O", "O", "O", "O", "O", "O", "O", "O", "Nb", "Nb", "Nb", "Nb", "Nb", "Nb", "Nb", "Nb", "Nb", "Nb", "Nb", "K", "K", "K", "K", "K", "K", "K", "K", "K", "K", "K", "O", "O", "O", "O", "O", "O", "O", "O", "O", "O", "O", "O", "O", "O", "O", "O", "O", "O", "O", "O", "O", "O", "O", "O", "O", "O", "O", "O", "O", "O", "O", "O", "O", "O", "O", "O", "O", "O", "O", "Zr", "Zr", "Zr", "Hf", "Hf", "Hf", "Hf", "Hf", "Hf", "Hf", "Zr", "Zr", "Zr", "Sr", "Sr", "Sr", "Sr", "Sr", "Sr", "Sr", "Sr", "Sr", "Sr", "Sr", "Sr", "Sr"], "cell": [[5.683, 0.0, 0.0], [0.0, 5.683, 0.0], [-0.005957, 0.0, 48.945113]], "positions": [[1.414798, 1.420757, 48.945092], [1.420755, 1.420757, 7.975786], [1.420755, 1.420757, 15.951593], [4.262255, 1.420743, 7.975828], [4.262255, 1.420743, 15.951635], [1.414788, 4.262257, 48.945092], [1.420745, 4.262257, 7.975786], [1.420745, 4.262257, 15.951593], [4.262245, 4.262243, 7.975828], [4.262245, 4.262243, 15.951635], [2.2e-05, 1.5e-05, 1.993952], [2.2e-05, 1.5e-05, 9.969759], [2.2e-05, 1.5e-05, 17.945566], [2.841478, 2.841515, 1.993952], [2.841478, 2.841515, 9.969759], [2.841478, 2.841515, 17.945566], [1.420755, 1.420757, 3.987924], [1.420755, 1.420757, 11.963731], [1.420755, 1.420757, 19.939538], [4.262255, 1.420743, 3.987883], [4.262255, 1.420743, 11.96369], [4.262255, 1.420743, 19.939497], [1.420745, 4.262257, 3.987924], [1.420745, 4.262257, 11.963731], [1.420745, 4.262257, 19.939538], [4.262245, 4.262243, 3.987883], [4.262245, 4.262243, 11.96369], [4.262245, 4.262243, 19.939497], [-2.2e-05, 5.682985, 5.981855], [-2.2e-05, 5.682985, 13.957662], [2.841522, 2.841485, 5.981855], [2.841522, 2.841485, 13.957662], [2.841522, 2.841485, 21.933469], [0.0, 0.0, -0.0], [0.0, 0.0, 7.975807], [0.0, 0.0, 15.951614], [2.8415, 2.8415, 7.975807], [2.8415, 2.8415, 15.951614], [0.0, 0.0, 3.987904], [0.0, 0.0, 11.963711], [0.0, 0.0, 19.939518], [2.8415, 2.8415, 3.987904], [2.8415, 2.8415, 11.963711], [2.8415, 2.8415, 19.939518], [2.841485, 5.682999, 1.993952], [2.841485, 5.682999, 9.969759], [2.841485, 5.682999, 17.945566], [1.5e-05, 2.841499, 1.993952], [1.5e-05, 2.841499, 9.969759], [1.5e-05, 2.841499, 17.945566], [2.841515, 1e-06, 5.981855], [2.841515, 1e-06, 13.957662], [-1.5e-05, 2.841501, 5.981855], [-1.5e-05, 2.841501, 13.957662], [-1.5e-05, 2.841501, 21.933469], [1.160722, 1.689997, 23.737173], [1.158889, 1.689997, 32.048448], [1.157056, 1.689997, 40.359723], [3.991585, 1.159908, 24.28512], [3.989752, 1.159908, 32.596395], [3.987919, 1.159908, 40.90767], [3.992043, 1.159908, 0.273832], [1.690499, 4.523092, 23.737456], [1.688666, 4.523092, 32.048731], [1.686833, 4.523092, 40.360006], [4.521362, 3.993003, 24.285403], [4.519529, 3.993003, 32.596678], [4.517696, 3.993003, 40.907953], [4.52182, 3.993003, 0.274115], [0.353214, 0.083064, 26.098704], [0.351381, 0.083064, 34.409979], [0.349548, 0.083064, 42.721254], [2.486453, 2.924564, 26.079509], [2.48462, 2.924564, 34.390784], [2.482787, 2.924564, 42.702059], [1.149169, 1.681592, 28.440757], [1.147336, 1.681592, 36.752032], [1.145503, 1.681592, 45.063307], [4.001305, 1.151503, 27.892811], [3.999472, 1.151503, 36.204086], [3.997639, 1.151503, 44.515361], [1.678946, 4.531497, 28.44104], [1.677113, 4.531497, 36.752315], [1.67528, 4.531497, 45.06359], [4.531082, 4.001408, 27.893094], [4.529249, 4.001408, 36.204369], [4.527416, 4.001408, 44.515644], [5.32887, 5.599936, 21.923872], [5.327037, 5.599936, 30.235147], [5.325204, 5.599936, 38.546422], [5.323371, 5.599936, 46.857697], [3.193798, 2.758436, 30.254342], [3.191965, 2.758436, 38.565617], [3.190132, 2.758436, 46.876892], [-0.000458, 0.0, 24.011288], [-0.002291, 0.0, 32.322563], [-0.004124, 0.0, 40.633838], [2.841042, 2.8415, 24.011288], [2.839209, 2.8415, 32.322563], [2.837376, 2.8415, 40.633838], [2.8415, 2.8415, 0.0], [-0.001375, 0.0, 28.166925], [-0.003208, 0.0, 36.4782], [-0.005041, 0.0, 44.789475], [2.840125, 2.8415, 28.166925], [2.838292, 2.8415, 36.4782], [2.836459, 2.8415, 44.789475], [2.862147, 5.525469, 26.088631], [2.860314, 5.525469, 34.399906], [2.858481, 5.525469, 42.711181], [5.66052, 2.683969, 26.089582], [5.658687, 2.683969, 34.400857], [5.656854, 2.683969, 42.712132], [2.819937, 0.157531, 21.933945], [2.818104, 0.157531, 30.24522], [2.816271, 0.157531, 38.556495], [2.814438, 0.157531, 46.86777], [0.01973, 2.999031, 30.244268], [0.017897, 2.999031, 38.555543], [0.016064, 2.999031, 46.866818]]}, "structure_after_relaxing_A": {"symbols": ["O", "O", "O", "O", "O", "O", "O", "O", "O", "O", "O", "O", "O", "O", "O", "O", "O", "O", "O", "O", "O", "O", "O", "O", "O", "O", "O", "O", "O", "O", "O", "O", "O", "Nb", "Nb", "Nb", "Nb", "Nb", "Nb", "Nb", "Nb", "Nb", "Nb", "Nb", "K", "K", "K", "K", "K", "K", "K", "K", "K", "K", "K", "O", "O", "O", "O", "O", "O", "O", "O", "O", "O", "O", "O", "O", "O", "O", "O", "O", "O", "O", "O", "O", "O", "O", "O", "O", "O", "O", "O", "O", "O", "O", "O", "O", "O", "O", "O", "O", "O", "O", "Zr", "Zr", "Zr", "Hf", "Hf", "Hf", "Hf", "Hf", "Hf", "Hf", "Zr", "Zr", "Zr", "Sr", "Sr", "Sr", "Sr", "Sr", "Sr", "Sr", "Sr", "Sr", "Sr", "Sr", "Sr", "Sr"], "cell": [[5.683, 0.0, 0.0], [0.0, 5.683, 0.0], [-0.005957, 0.0, 48.945113]], "positions": [[1.432787, 1.343154, 48.69076], [1.420755, 1.420757, 7.975786], [1.378238, 1.419315, 15.943762], [4.262255, 1.420743, 7.975828], [4.22537, 1.431237, 15.961023], [1.336802, 4.255283, 48.689646], [1.420745, 4.262257, 7.975786], [1.384773, 4.271712, 15.940318], [4.262245, 4.262243, 7.975828], [4.221194, 4.258554, 15.961105], [0.06944, -0.012966, 1.959545], [2.2e-05, 1.5e-05, 9.969759], [0.007575, -0.01658, 17.940874], [2.785062, 2.811268, 2.043744], [2.841478, 2.841515, 9.969759], [2.783866, 2.831189, 17.940921], [1.410547, 1.388105, 4.011712], [1.420755, 1.420757, 11.963731], [1.442041, 1.367184, 20.01147], [4.279325, 1.384565, 3.969672], [4.262255, 1.420743, 11.96369], [4.253142, 1.398123, 19.885759], [1.424108, 4.241205, 4.013069], [1.420745, 4.262257, 11.963731], [1.442406, 4.26647, 20.014365], [4.259816, 4.23724, 3.971286], [4.262245, 4.262243, 11.96369], [4.232846, 4.266235, 19.904877], [-0.008593, 5.670841, 5.979877], [-2.2e-05, 5.682985, 13.957662], [2.850436, 2.821473, 5.993913], [2.841522, 2.841485, 13.957662], [2.947362, 2.772993, 21.877616], [-0.01974, 0.022353, -0.009925], [0.0, 0.0, 7.975807], [0.134494, 0.007405, 15.949451], [2.8415, 2.8415, 7.975807], [2.970995, 2.849306, 15.952958], [0.008388, 0.141264, 4.003169], [0.0, 0.0, 11.963711], [-0.007158, 0.136599, 19.94202], [2.837902, 2.990907, 3.978873], [2.8415, 2.8415, 11.963711], [2.853171, 2.981833, 19.94519], [2.849945, 5.735021, 1.997299], [2.841485, 5.682999, 9.969759], [2.870099, 5.720767, 17.920576], [-0.01069, 2.892215, 1.99885], [1.5e-05, 2.841499, 9.969759], [0.03274, 2.881083, 17.938615], [2.845292, 0.034917, 5.999031], [2.841515, 1e-06, 13.957662], [-0.001771, 2.875827, 5.998846], [-1.5e-05, 2.841501, 13.957662], [0.006895, 2.907108, 21.963649], [1.189685, 1.665425, 23.932636], [1.158889, 1.689997, 32.048448], [1.152763, 1.692291, 40.371483], [4.006757, 1.164451, 24.142628], [3.989752, 1.159908, 32.596395], [3.978177, 1.149937, 40.896299], [4.363916, 1.460494, -0.040626], [1.753906, 4.571822, 23.789329], [1.688666, 4.523092, 32.048731], [1.689616, 4.526198, 40.370542], [4.499331, 4.024094, 24.298675], [4.519529, 3.993003, 32.596678], [4.526564, 3.982976, 40.895485], [4.233877, 4.360935, -0.04187], [0.310084, 0.050288, 26.107319], [0.351381, 0.083064, 34.409979], [0.312062, 0.071326, 42.724177], [2.534652, 2.928025, 26.085311], [2.48462, 2.924564, 34.390784], [2.514624, 2.915831, 42.698032], [1.151961, 1.683965, 28.427493], [1.147336, 1.681592, 36.752032], [1.085669, 1.731141, 44.991114], [3.99672, 1.142477, 27.897585], [3.999472, 1.151503, 36.204086], [3.96624, 1.112883, 44.591049], [1.688541, 4.536155, 28.432816], [1.677113, 4.531497, 36.752315], [1.726172, 4.579118, 44.99647], [4.554494, 3.982453, 27.934589], [4.529249, 4.001408, 36.204369], [4.554411, 3.968935, 44.598169], [5.513582, 5.659951, 21.869989], [5.331189, 5.606212, 30.240332], [5.325204, 5.599936, 38.546422], [5.463552, 5.653415, 46.879963], [3.19205, 2.755115, 30.258634], [3.191965, 2.758436, 38.565617], [3.061422, 2.794224, 46.861312], [0.034006, -0.022142, 24.036647], [-0.002291, 0.0, 32.322563], [-0.010058, 0.00053, 40.630035], [2.826678, 2.845212, 24.035562], [2.839209, 2.8415, 32.322563], [2.841438, 2.842083, 40.6281], [2.834021, 2.863314, -0.023723], [-0.003089, 7e-05, 28.176285], [-0.003208, 0.0, 36.4782], [0.010216, -0.013402, 44.790554], [2.851707, 2.84819, 28.175118], [2.838292, 2.8415, 36.4782], [2.816948, 2.825021, 44.783404], [2.866624, 5.559212, 26.048689], [2.860314, 5.525469, 34.399906], [2.849619, 5.531815, 42.718752], [5.67689, 2.694617, 26.0887], [5.658687, 2.683969, 34.400857], [5.661854, 2.691718, 42.72153], [2.859305, 0.132847, 21.956187], [2.819068, 0.158363, 30.242763], [2.816271, 0.157531, 38.556495], [2.855045, 0.048739, 46.90325], [0.021878, 2.997128, 30.24097], [0.017897, 2.999031, 38.555543], [-0.036261, 2.893362, 46.902831]]}}, "run_times": ["r²SCAN relaxation of a strained layer in the DFT code, 4 runs (20 atoms): 21 to 125 s each on 16 vCPUs (AMD EPYC).", "r²SCAN bands and permittivity of a strained layer in the DFT code, 2 runs (20 atoms): 103 to 143 s each on 16 vCPUs (AMD EPYC, Intel Xeon).", "r²SCAN, HSE06, dielectric-dependent hybrid and spin–orbit levels of a strained layer in the DFT code, 2 runs (20 atoms): 98 to 132 s each on 16 vCPUs (AMD EPYC, Intel Xeon).", "r²SCAN relaxation of the superlattice (120 atoms): 257 s on 16 vCPUs (AMD EPYC)."]}